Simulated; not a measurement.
{"formula": "BiCdO2Cl", "space_group": "P2_1/m", "property": "relaxed structure and ground state", "method": {"name": "optB86b-vdW", "program": "VASP 6.6.1", "in_general": "The crystal is relaxed with density functional theory in VASP, a plane-wave PAW code, using optB86b-vdW, a nonlocal van der Waals functional, with spin. DFT starts from a learned potential's guess (PET-MAD or PET-OMat) where that lies near the starting structure, and from the starting structure too where the guess goes far. A few collinear magnetic orders are tried wherever a moment survives, and the relaxation keeps the starting symmetry unless such an order lowers it. All this is at 0 K, for perfectly ordered crystals, without zero-point energy, spin–orbit coupling or a Hubbard U. VASP gives the energies, forces and stresses, and our own optimiser moves the atoms and the cell, with the stress corrected for the finite cutoff.", "caveats": ["Spin–orbit coupling, which is left out, may narrow this gap. In our tests on 266 insulators with bismuth, pooled over methods from PBE and r²SCAN to hybrids and G₀W₀, it took 0.45 eV off the gap in the median, and up to 1.7."]}, "structure": {"cell": {"a": 6.088, "b": 4.19, "c": 7.579, "beta": 100.71}, "sites": [["Bi", "2e", 0.1939, 0.25, 0.4045], ["Cd", "2e", 0.158, 0.25, 0.9036], ["O", "2e", 0.9527, 0.25, 0.5919], ["O", "2e", 0.987, 0.25, 0.1449], ["Cl", "2e", 0.5379, 0.25, 0.8101]], "relaxed_in": "optB86b-vdW", "starting_structure": "a measured one from the Crystallography Open Database", "before_relaxation": {"space_group": "P2_1/m", "cell": {"a": 6.059, "b": 4.14, "c": 7.588, "beta": 101.53}, "sites": [["Bi", "2e", 0.1899, 0.25, 0.4046], ["Cd", "2e", 0.1637, 0.25, 0.9092], ["O", "2e", 0.945, 0.25, 0.6], ["O", "2e", 0.987, 0.25, 0.136], ["Cl", "2e", 0.536, 0.25, 0.8182]]}}, "values": {"volume_Å3_per_atom": 18.99, "density_g_per_cm3": 6.8, "formation_energy_eV_per_atom": -1.34, "band_gap_eV": 2.98, "least_direct_gap_eV": 3.11, "magnetic_order": "none"}, "measured": ["Measured at 293 K: a = 6.059 Å, b = 4.140 Å, c = 7.588 Å and β = 101.53° (Kirik et al., Acta Crystallographica C, 2001; COD 2012362). The relaxed volume is 1.9% larger. In the measured cell, the relaxed fractional coordinates put every atom within 0.09 Å of its measured place."], "notes_on_the_results": {"notes": ["Relaxed BiCdO₂Cl: space group P2_1/m, 10 atoms in the primitive cell, 18.99 Å³ per atom, 6.80 g/cm³", "Neighbours: Bi has 4 O (1 at 2.13, 1 at 2.22 and 2 at 2.28 Å) and 3 Cl (2 at 3.27 and 1 at 3.38 Å). Cd has 4 O (1 at 2.27, 2 at 2.28 and 1 at 2.46 Å) and 3 Cl (1 at 2.54 and 2 at 3.32 Å) [1 more Cl at 3.71 Å]. O1 has 3 Bi (1 at 2.22 and 2 at 2.28 Å) and 1 Cd at 2.46 Å. O2 has 1 Bi at 2.13 Å and 3 Cd (1 at 2.27 and 2 at 2.28 Å). Cl has 3 Cd (1 at 2.54 and 2 at 3.32 Å) and 3 Bi (2 at 3.27 and 1 at 3.38 Å). The shortest Cd–Cd distance is 3.36 Å, Bi–Cd 3.55 Å and Bi–Bi 3.65 Å.", "The strongest bonds, judged by their lengths, form layers, and the shortest contact between those is O–Cl at 3.27 Å. The longer bonds between the layers, of which the shortest is Bi–Cl at 3.27 Å, would make it count as three-dimensional if all were about 0.1 Å shorter, so calling it layered says little about how firmly the layers hold.", "Formation energy: −1.340 eV per atom, from rhombohedral Bi (space group R-3m), hcp Cd (space group P6_3/mmc), O₂ molecules and Cl₂ molecules.", "Magnetism: no moments survive from a start with parallel spins.", "Band gap (optB86b-vdW): 2.98 eV, indirect, from a point near k = (0.28, 0, 0.26) to the zone-boundary point k = (0, 0, 0.5). The least direct gap is 3.11 eV, at the zone-boundary point k = (0, 0, 0.5). Spin–orbit coupling, which is left out, may narrow this gap. In our tests on 266 insulators with bismuth, pooled over methods from PBE and r²SCAN to hybrids and G₀W₀, it took 0.45 eV off the gap in the median, and up to 1.7. Here k is in the reciprocal axes of the conventional cell."]}, "run_times": {"this_calculation": ["VASP, optB86b-vdW single point (10 atoms, 24 k-points, spin-polarised, light settings): 48 s on 16 vCPUs (AMD EPYC).", "The learned potential PET-OMat, finite-difference Hessian to precondition DFT's relaxation, 2 runs (10 atoms): 10 to 12 s each on 4 vCPUs (Intel Xeon).", "VASP, optB86b-vdW relaxation, 2 runs (10 atoms): 2.4 min (24 k-points, 4 steps) and 3.7 min (100 k-points, 3 steps) on 16 vCPUs (AMD EPYC).", "VASP, optB86b-vdW single point with band energies (10 atoms, 48 k-points, bands at 207 k-points): 3.6 min on 16 vCPUs (AMD EPYC).", "Together these used 2.9 vCPU-hours."]}}